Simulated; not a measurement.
{"formula": "LaOs2", "space_group": "P6_3/mmc", "property": "relaxed structure and ground state", "method": {"name": "vdW-DF-cx", "program": "VASP 6.6.1", "in_general": "The crystal is relaxed with density functional theory in VASP, a plane-wave PAW code, using vdW-DF-cx, a nonlocal van der Waals functional, with spin. DFT starts from a learned potential's guess (PET-MAD or PET-OMat) where that lies near the starting structure, and from the starting structure too where the guess goes far. A few collinear magnetic orders are tried wherever a moment survives, and the relaxation keeps the starting symmetry unless such an order lowers it. All this is at 0 K, for perfectly ordered crystals, without zero-point energy, spin–orbit coupling or a Hubbard U. VASP gives the energies, forces and stresses, and our own optimiser moves the atoms and the cell, with the stress corrected for the finite cutoff."}, "values": {"volume_Å3_per_atom": 18.78, "density_g_per_cm3": 15.31, "formation_energy_eV_per_atom": -0.05, "band_gap_eV": 0.0, "magnetic_order": "none"}, "structure": {"cell": {"a": 5.325, "c": 9.177}, "sites": [["La", "4f", "1/3", "2/3", 0.0645], ["Os", "2a", 0, 0, 0], ["Os", "6h", 0.8308, 0.6616, 0.25]], "relaxed_in": "vdW-DF-cx", "starting_structure": "a calculated one from the Materials Project", "before_relaxation": {"space_group": "P6_3/mmc", "cell": {"a": 5.346, "c": 9.327}, "sites": [["La", "4f", "1/3", "2/3", 0.0651], ["Os", "2a", 0, 0, 0], ["Os", "6h", 0.8308, 0.6616, 0.25]]}}, "notes_on_the_results": {"notes": ["Relaxed LaOs₂: space group P6_3/mmc, 12 atoms in the primitive cell, 18.78 Å³ per atom, 15.31 g/cm³", "Neighbours: La has 12 Os (3 at 3.13, 6 at 3.16 and 3 at 3.26 Å) and 4 La (3 at 3.29 and 1 at 3.40 Å). Os1 has 6 Os at 2.77 Å and 6 La at 3.13 Å [icosahedron]. Os2 has 6 Os (2 at 2.62, 2 at 2.70 and 2 at 2.77 Å) and 6 La (4 at 3.16 and 2 at 3.26 Å) [icosahedron].", "Formation energy: −0.050 eV per atom, from double hcp La (space group P6_3/mmc) and hcp Os (space group P6_3/mmc).", "Magnetism: no moments. No lower state came from starting with parallel or opposed spins.", "Band gap (vdW-DF-cx): none, so it is a metal. The density of states at the Fermi level, averaged over about 0.1 eV, is 1.09 per eV per atom."]}, "run_times": {"this_calculation": ["VASP, vdW-DF-cx single point, 10 runs (12 atoms): from 1.8 min (144 k-points, light settings) to 6.3 min (144 k-points, spin-polarised, light settings) on 16 vCPUs, summing to 27 min.", "The learned potential PET-OMat, finite-difference Hessian to precondition DFT's relaxation (12 atoms): 10 s on 4 vCPUs (AMD EPYC).", "VASP, vdW-DF-cx relaxation (12 atoms, 144 k-points, 6 steps): 8.0 min on 16 vCPUs (AMD EPYC).", "VASP, vdW-DF-cx single point with band energies (12 atoms, 320 k-points, bands at 64 k-points): 5.0 min on 16 vCPUs (AMD EPYC).", "Together these used 11 vCPU-hours."]}}